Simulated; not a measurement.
{"formula": "Gd2RuO6", "space_group": "C2/c", "property": "infrared spectrum", "method": {"name": "r²SCAN, from the harmonic vibrations at Γ and the Born charges, with those charges from Berry phases, and with the electronic permittivity in HSE06", "program": "dft", "known_error": "In our tests of r²SCAN on 200 measured infrared and Raman lines of 41 crystals, half of the frequencies were within 1.6% and nine in ten within 7%, soft ones worst, but no intensity was compared with a measurement; none of those tests was on a magnet."}, "notes": ["In our tests HSE06's electronic permittivity was 5% below the measured one in MnO, and 7 to 25% below PBEsol+U's in four oxides.", "By symmetry, the optical modes are 26Ag + 28Bg, seen in Raman spectra alone; and 25Au + 26Bu, seen in infrared spectra alone.", "Only a few kinds of bond are examined in naming a mode's motion, so it may also stretch others.", "The magnetic order has less symmetry than the atoms, and the modes are averaged over its domains, so any splitting that it causes is left out.", "The lines are at their harmonic, transverse frequencies. Stability away from Γ wasn't calculated. Intensities are areas, averaged over directions and for a mole of the formula as it's written. A relative one has the largest as 100, and is null where symmetry forbids the line. Brackets give the direction of the field that is absorbed. Only the main shares of the kinetic energy are given.", "The remaining notes are on the crystal's structure and ground state.", "r²SCAN can choose the wrong magnetic order, or give one to a crystal that really has none."], "caution": "The crystal's structure or ground state is in some doubt; see the notes after the results.", "values": {"infrared_active_lines": 51, "strongest_line_cm-1": 735, "its_intensity_km_per_mol": 903, "total_intensity_km_per_mol": 7923, "highest_polar_longitudinal_frequency_cm-1": 817, "lines": [{"frequency_cm-1": 72, "symmetry": "Ag", "relative_intensity": null, "raman_active": true, "kinetic_energy": "Gd 84%"}, {"frequency_cm-1": 77, "symmetry": "Bu (⊥ b)", "relative_intensity": 2, "raman_active": false, "kinetic_energy": "Gd 68%, Ru 19%"}, {"frequency_cm-1": 79, "symmetry": "Bg", "relative_intensity": null, "raman_active": true, "kinetic_energy": "Gd 83%"}, {"frequency_cm-1": 83, "symmetry": "Au (∥ b)", "relative_intensity": 0, "raman_active": false, "kinetic_energy": "Gd 80%"}, {"frequency_cm-1": 89, "symmetry": "Bu (⊥ b)", "relative_intensity": 3, "raman_active": false, "kinetic_energy": "Gd 82%"}, {"frequency_cm-1": 93, "symmetry": "Bg", "relative_intensity": null, "raman_active": true, "kinetic_energy": "Gd 57%, O 23%, Ru 20%"}, {"frequency_cm-1": 96, "symmetry": "Bg", "relative_intensity": null, "raman_active": true, "kinetic_energy": "Gd 87%"}, {"frequency_cm-1": 96, "symmetry": "Ag", "relative_intensity": null, "raman_active": true, "kinetic_energy": "Gd 69%, Ru 17%"}, {"frequency_cm-1": 97, "symmetry": "Bu (⊥ b)", "relative_intensity": 0, "raman_active": false, "kinetic_energy": "Gd 69%, O 19%"}, {"frequency_cm-1": 99, "symmetry": "Au (∥ b)", "relative_intensity": 0, "raman_active": false, "kinetic_energy": "Gd 80%"}, {"frequency_cm-1": 105, "symmetry": "Ag", "relative_intensity": null, "raman_active": true, "kinetic_energy": "Gd 67%, Ru 17%, O 15%"}, {"frequency_cm-1": 111, "symmetry": "Bg", "relative_intensity": null, "raman_active": true, "kinetic_energy": "Gd 50%, Ru 27%, O 23%"}, {"frequency_cm-1": 118, "symmetry": "Au (∥ b)", "relative_intensity": 0, "raman_active": false, "kinetic_energy": "Gd 58%, Ru 21%, O 21%"}, {"frequency_cm-1": 118, "symmetry": "Bg", "relative_intensity": null, "raman_active": true, "kinetic_energy": "Gd 89%"}, {"frequency_cm-1": 122, "symmetry": "Bg", "relative_intensity": null, "raman_active": true, "kinetic_energy": "Gd 75%, Ru 18%"}, {"frequency_cm-1": 126, "symmetry": "Bu (⊥ b)", "relative_intensity": 15, "raman_active": false, "kinetic_energy": "Gd 74%, O 18%"}, {"frequency_cm-1": 130, "symmetry": "Ag", "relative_intensity": null, "raman_active": true, "kinetic_energy": "Gd 76%, Ru 19%"}, {"frequency_cm-1": 135, "symmetry": "Au (∥ b)", "relative_intensity": 11, "raman_active": false, "kinetic_energy": "Gd 60%, Ru 27%"}, {"frequency_cm-1": 135, "symmetry": "Ag", "relative_intensity": null, "raman_active": true, "kinetic_energy": "Gd 44%, Ru 29%, O 27%"}, {"frequency_cm-1": 135, "symmetry": "Bu (⊥ b)", "relative_intensity": 33, "raman_active": false, "kinetic_energy": "O 39%, Ru 31%, Gd 30%", "motion": "shifts RuO₅ groups"}, {"frequency_cm-1": 136, "symmetry": "Bg", "relative_intensity": null, "raman_active": true, "kinetic_energy": "Gd 81%"}, {"frequency_cm-1": 144, "symmetry": "Au (∥ b)", "relative_intensity": 2, "raman_active": false, "kinetic_energy": "O 47%, Gd 27%, Ru 26%"}, {"frequency_cm-1": 147, "symmetry": "Au (∥ b)", "relative_intensity": 8, "raman_active": false, "kinetic_energy": "Gd 50%, Ru 32%, O 18%"}, {"frequency_cm-1": 149, "symmetry": "Ag", "relative_intensity": null, "raman_active": true, "kinetic_energy": "O 37%, Ru 32%, Gd 31%"}, {"frequency_cm-1": 150, "symmetry": "Bu (⊥ b)", "relative_intensity": 9, "raman_active": false, "kinetic_energy": "Gd 51%, Ru 30%, O 20%"}, {"frequency_cm-1": 161, "symmetry": "Ag", "relative_intensity": null, "raman_active": true, "kinetic_energy": "O 53%, Gd 34%"}, {"frequency_cm-1": 163, "symmetry": "Bu (⊥ b)", "relative_intensity": 15, "raman_active": false, "kinetic_energy": "O 63%, Gd 32%"}, {"frequency_cm-1": 164, "symmetry": "Au (∥ b)", "relative_intensity": 7, "raman_active": false, "kinetic_energy": "Gd 51%, Ru 27%, O 23%"}, {"frequency_cm-1": 168, "symmetry": "Bg", "relative_intensity": null, "raman_active": true, "kinetic_energy": "Ru 42%, Gd 30%, O 28%", "motion": "shifts RuO₅ groups"}, {"frequency_cm-1": 174, "symmetry": "Bg", "relative_intensity": null, "raman_active": true, "kinetic_energy": "Gd 46%, Ru 34%, O 20%"}, {"frequency_cm-1": 175, "symmetry": "Ag", "relative_intensity": null, "raman_active": true, "kinetic_energy": "O 51%, Ru 35%"}, {"frequency_cm-1": 190, "symmetry": "Bg", "relative_intensity": null, "raman_active": true, "kinetic_energy": "Gd 51%, O 45%"}, {"frequency_cm-1": 191, "symmetry": "Bu (⊥ b)", "relative_intensity": 7, "raman_active": false, "kinetic_energy": "Gd 80%"}, {"frequency_cm-1": 197, "symmetry": "Au (∥ b)", "relative_intensity": 0, "raman_active": false, "kinetic_energy": "O 84%"}, {"frequency_cm-1": 198, "symmetry": "Bu (⊥ b)", "relative_intensity": 8, "raman_active": false, "kinetic_energy": "O 52%, Gd 32%, Ru 15%"}, {"frequency_cm-1": 205, "symmetry": "Bg", "relative_intensity": null, "raman_active": true, "kinetic_energy": "O 60%, Gd 33%"}, {"frequency_cm-1": 207, "symmetry": "Ag", "relative_intensity": null, "raman_active": true, "kinetic_energy": "Gd 54%, O 34%"}, {"frequency_cm-1": 208, "symmetry": "Bu (⊥ b)", "relative_intensity": 2, "raman_active": false, "kinetic_energy": "O 66%, Gd 25%"}, {"frequency_cm-1": 216, "symmetry": "Ag", "relative_intensity": null, "raman_active": true, "kinetic_energy": "O 76%", "motion": "turns RuO₅ groups"}, {"frequency_cm-1": 220, "symmetry": "Au (∥ b)", "relative_intensity": 0, "raman_active": false, "kinetic_energy": "O 71%, Ru 20%"}, {"frequency_cm-1": 227, "symmetry": "Bu (⊥ b)", "relative_intensity": 0, "raman_active": false, "kinetic_energy": "O 73%, Ru 18%"}, {"frequency_cm-1": 240, "symmetry": "Bg", "relative_intensity": null, "raman_active": true, "kinetic_energy": "O 84%", "motion": "turns RuO₅ groups"}, {"frequency_cm-1": 243, "symmetry": "Ag", "relative_intensity": null, "raman_active": true, "kinetic_energy": "O 84%, Ru 15%"}, {"frequency_cm-1": 249, "symmetry": "Au (∥ b)", "relative_intensity": 3, "raman_active": false, "kinetic_energy": "O 96%", "motion": "turns RuO₅ groups"}, {"frequency_cm-1": 266, "symmetry": "Bg", "relative_intensity": null, "raman_active": true, "kinetic_energy": "O 93%"}, {"frequency_cm-1": 274, "symmetry": "Au (∥ b)", "relative_intensity": 0, "raman_active": false, "kinetic_energy": "O 80%, Ru 17%"}, {"frequency_cm-1": 281, "symmetry": "Bu (⊥ b)", "relative_intensity": 32, "raman_active": false, "kinetic_energy": "O 94%", "motion": "stretches Gd–O"}, {"frequency_cm-1": 283, "symmetry": "Ag", "relative_intensity": null, "raman_active": true, "kinetic_energy": "O 95%", "motion": "bends RuO₅ groups"}, {"frequency_cm-1": 285, "symmetry": "Bu (⊥ b)", "relative_intensity": 27, "raman_active": false, "kinetic_energy": "O 86%", "motion": "stretches Gd–O"}, {"frequency_cm-1": 287, "symmetry": "Bg", "relative_intensity": null, "raman_active": true, "kinetic_energy": "O 86%", "motion": "bends RuO₅ groups"}, {"frequency_cm-1": 299, "symmetry": "Ag", "relative_intensity": null, "raman_active": true, "kinetic_energy": "O 95%", "motion": "stretches Gd–O"}, {"frequency_cm-1": 309, "symmetry": "Ag", "relative_intensity": null, "raman_active": true, "kinetic_energy": "O 97%", "motion": "bends RuO₅ groups"}, {"frequency_cm-1": 312, "symmetry": "Bu (⊥ b)", "relative_intensity": 25, "raman_active": false, "kinetic_energy": "O 92%", "motion": "bends RuO₅ groups"}, {"frequency_cm-1": 315, "symmetry": "Bu (⊥ b)", "relative_intensity": 60, "raman_active": false, "kinetic_energy": "O 85%", "motion": "bends RuO₅ groups"}, {"frequency_cm-1": 315, "symmetry": "Au (∥ b)", "relative_intensity": 27, "raman_active": false, "kinetic_energy": "O 95%", "motion": "stretches Gd–O"}, {"frequency_cm-1": 319, "symmetry": "Au (∥ b)", "relative_intensity": 0, "raman_active": false, "kinetic_energy": "O 96%", "motion": "bends RuO₅ groups"}, {"frequency_cm-1": 329, "symmetry": "Bg", "relative_intensity": null, "raman_active": true, "kinetic_energy": "O 94%", "motion": "bends RuO₅ groups"}, {"frequency_cm-1": 340, "symmetry": "Ag", "relative_intensity": null, "raman_active": true, "kinetic_energy": "O 83%, Ru 16%", "motion": "bends RuO₅ groups"}, {"frequency_cm-1": 346, "symmetry": "Au (∥ b)", "relative_intensity": 41, "raman_active": false, "kinetic_energy": "O 91%", "motion": "stretches Gd–O"}, {"frequency_cm-1": 347, "symmetry": "Bg", "relative_intensity": null, "raman_active": true, "kinetic_energy": "O 88%", "motion": "bends RuO₅ groups"}, {"frequency_cm-1": 348, "symmetry": "Bu (⊥ b)", "relative_intensity": 0, "raman_active": false, "kinetic_energy": "O 95%", "motion": "stretches Gd–O"}, {"frequency_cm-1": 357, "symmetry": "Ag", "relative_intensity": null, "raman_active": true, "kinetic_energy": "O 99%", "motion": "stretches Gd–O"}, {"frequency_cm-1": 358, "symmetry": "Bu (⊥ b)", "relative_intensity": 19, "raman_active": false, "kinetic_energy": "O 96%", "motion": "bends RuO₅ groups"}, {"frequency_cm-1": 363, "symmetry": "Bg", "relative_intensity": null, "raman_active": true, "kinetic_energy": "O 91%", "motion": "bends RuO₅ groups"}, {"frequency_cm-1": 365, "symmetry": "Au (∥ b)", "relative_intensity": 14, "raman_active": false, "kinetic_energy": "O 96%", "motion": "bends RuO₅ groups"}, {"frequency_cm-1": 372, "symmetry": "Ag", "relative_intensity": null, "raman_active": true, "kinetic_energy": "O 96%", "motion": "bends RuO₅ groups"}, {"frequency_cm-1": 373, "symmetry": "Bg", "relative_intensity": null, "raman_active": true, "kinetic_energy": "O 91%", "motion": "bends RuO₅ groups"}, {"frequency_cm-1": 382, "symmetry": "Au (∥ b)", "relative_intensity": 32, "raman_active": false, "kinetic_energy": "O 94%", "motion": "bends RuO₅ groups"}, {"frequency_cm-1": 383, "symmetry": "Bu (⊥ b)", "relative_intensity": 33, "raman_active": false, "kinetic_energy": "O 89%", "motion": "bends RuO₅ groups"}, {"frequency_cm-1": 387, "symmetry": "Ag", "relative_intensity": null, "raman_active": true, "kinetic_energy": "O 87%", "motion": "bends RuO₅ groups"}, {"frequency_cm-1": 391, "symmetry": "Bg", "relative_intensity": null, "raman_active": true, "kinetic_energy": "O 98%", "motion": "stretches Gd–O"}, {"frequency_cm-1": 406, "symmetry": "Bg", "relative_intensity": null, "raman_active": true, "kinetic_energy": "O 96%", "motion": "stretches Gd–O"}, {"frequency_cm-1": 406, "symmetry": "Bu (⊥ b)", "relative_intensity": 29, "raman_active": false, "kinetic_energy": "O 97%"}, {"frequency_cm-1": 411, "symmetry": "Bg", "relative_intensity": null, "raman_active": true, "kinetic_energy": "O 98%", "motion": "bends RuO₅ groups"}, {"frequency_cm-1": 417, "symmetry": "Ag", "relative_intensity": null, "raman_active": true, "kinetic_energy": "O 99%", "motion": "bends RuO₅ groups"}, {"frequency_cm-1": 418, "symmetry": "Au (∥ b)", "relative_intensity": 0, "raman_active": false, "kinetic_energy": "O 97%", "motion": "bends RuO₅ groups"}, {"frequency_cm-1": 420, "symmetry": "Bu (⊥ b)", "relative_intensity": 26, "raman_active": false, "kinetic_energy": "O 97%", "motion": "stretches Gd–O"}, {"frequency_cm-1": 457, "symmetry": "Au (∥ b)", "relative_intensity": 19, "raman_active": false, "kinetic_energy": "O 92%", "motion": "stretches Gd–O"}, {"frequency_cm-1": 458, "symmetry": "Ag", "relative_intensity": null, "raman_active": true, "kinetic_energy": "O 98%", "motion": "stretches Gd–O"}, {"frequency_cm-1": 470, "symmetry": "Bg", "relative_intensity": null, "raman_active": true, "kinetic_energy": "O 98%", "motion": "bends RuO₅ groups"}, {"frequency_cm-1": 471, "symmetry": "Bu (⊥ b)", "relative_intensity": 6, "raman_active": false, "kinetic_energy": "O 97%", "motion": "stretches Gd–O"}, {"frequency_cm-1": 480, "symmetry": "Bu (⊥ b)", "relative_intensity": 58, "raman_active": false, "kinetic_energy": "O 97%", "motion": "bends RuO₅ groups"}, {"frequency_cm-1": 482, "symmetry": "Bg", "relative_intensity": null, "raman_active": true, "kinetic_energy": "O 98%", "motion": "bends RuO₅ groups"}, {"frequency_cm-1": 490, "symmetry": "Au (∥ b)", "relative_intensity": 6, "raman_active": false, "kinetic_energy": "O 98%", "motion": "bends RuO₅ groups"}, {"frequency_cm-1": 497, "symmetry": "Ag", "relative_intensity": null, "raman_active": true, "kinetic_energy": "O 98%", "motion": "bends RuO₅ groups"}, {"frequency_cm-1": 542, "symmetry": "Au (∥ b)", "relative_intensity": 4, "raman_active": false, "kinetic_energy": "O 98%", "motion": "bends RuO₅ groups"}, {"frequency_cm-1": 559, "symmetry": "Bg", "relative_intensity": null, "raman_active": true, "kinetic_energy": "O 99%", "motion": "stretches Gd–O"}, {"frequency_cm-1": 563, "symmetry": "Ag", "relative_intensity": null, "raman_active": true, "kinetic_energy": "O 97%", "motion": "stretches Gd–O"}, {"frequency_cm-1": 584, "symmetry": "Au (∥ b)", "relative_intensity": 0, "raman_active": false, "kinetic_energy": "O 99%", "motion": "stretches Gd–O"}, {"frequency_cm-1": 650, "symmetry": "Bg", "relative_intensity": null, "raman_active": true, "kinetic_energy": "O 91%", "motion": "stretches Ru–O antisymmetrically"}, {"frequency_cm-1": 651, "symmetry": "Au (∥ b)", "relative_intensity": 19, "raman_active": false, "kinetic_energy": "O 88%", "motion": "stretches Ru–O antisymmetrically"}, {"frequency_cm-1": 667, "symmetry": "Ag", "relative_intensity": null, "raman_active": true, "kinetic_energy": "O 89%", "motion": "stretches Ru–O antisymmetrically"}, {"frequency_cm-1": 685, "symmetry": "Bu (⊥ b)", "relative_intensity": 64, "raman_active": false, "kinetic_energy": "O 86%", "motion": "stretches Ru–O antisymmetrically"}, {"frequency_cm-1": 718, "symmetry": "Bg", "relative_intensity": null, "raman_active": true, "kinetic_energy": "O 81%, Ru 19%", "motion": "stretches Ru–O antisymmetrically"}, {"frequency_cm-1": 720, "symmetry": "Au (∥ b)", "relative_intensity": 31, "raman_active": false, "kinetic_energy": "O 82%, Ru 18%", "motion": "stretches Ru–O antisymmetrically"}, {"frequency_cm-1": 726, "symmetry": "Ag", "relative_intensity": null, "raman_active": true, "kinetic_energy": "O 81%, Ru 19%", "motion": "stretches Ru–O antisymmetrically"}, {"frequency_cm-1": 731, "symmetry": "Bu (⊥ b)", "relative_intensity": 48, "raman_active": false, "kinetic_energy": "O 82%, Ru 18%", "motion": "stretches Ru–O antisymmetrically"}, {"frequency_cm-1": 735, "symmetry": "Bu (⊥ b)", "relative_intensity": 100, "raman_active": false, "kinetic_energy": "O 82%, Ru 18%", "motion": "stretches Ru–O antisymmetrically"}, {"frequency_cm-1": 746, "symmetry": "Au (∥ b)", "relative_intensity": 10, "raman_active": false, "kinetic_energy": "O 86%", "motion": "stretches Ru–O"}, {"frequency_cm-1": 760, "symmetry": "Bg", "relative_intensity": null, "raman_active": true, "kinetic_energy": "O 88%", "motion": "stretches Ru–O"}, {"frequency_cm-1": 775, "symmetry": "Bu (⊥ b)", "relative_intensity": 4, "raman_active": false, "kinetic_energy": "O 98%", "motion": "stretches Ru–O"}, {"frequency_cm-1": 776, "symmetry": "Ag", "relative_intensity": null, "raman_active": true, "kinetic_energy": "O 95%", "motion": "stretches Ru–O"}, {"frequency_cm-1": 783, "symmetry": "Au (∥ b)", "relative_intensity": 14, "raman_active": false, "kinetic_energy": "O 95%", "motion": "stretches Ru–O"}, {"frequency_cm-1": 797, "symmetry": "Bg", "relative_intensity": null, "raman_active": true, "kinetic_energy": "O 94%", "motion": "stretches Ru–O"}, {"frequency_cm-1": 830, "symmetry": "Ag", "relative_intensity": null, "raman_active": true, "kinetic_energy": "O 87%", "motion": "stretches Ru–O"}]}, "structure": {"cell": {"a": 16.333, "b": 11.218, "c": 5.443, "beta": 108.43}, "sites": [["Gd", "4e", 0, 0.1074, 0.25], ["Gd", "4e", 0, 0.6333, 0.25], ["Gd", "8f", 0.176, 0.1099, 0.8749], ["Ru", "8f", 0.1506, 0.3523, 0.45], ["O", "8f", 0.0738, 0.2362, 0.5872], ["O", "8f", 0.0782, 0.4646, 0.4865], ["O", "8f", 0.0929, 0.0184, 0.0716], ["O", "8f", 0.1066, 0.2797, 0.1425], ["O", "8f", 0.2298, 0.2964, 0.7378], ["O", "8f", 0.2313, 0.4476, 0.3702]], "relaxed_in": "r²SCAN", "starting_structure": "a guess, made by putting other elements into another crystal's structure, and relaxing or resizing it with learned potentials"}, "ground_state": {"method": "r²SCAN", "program": "dft", "energy_above_hull_meV_per_atom": 15, "magnetic_order": "antiferromagnetic", "kind_of_order_is_decided_in_this_method": false}, "notes_on_the_results": {"notes": ["The Born charges, as means over directions and each element's atoms, are 4.44 for Gd, 4.49 for Ru and −2.23 for O. A line's dipole needn't follow from the mean Born charges, since their principal values run from 3.47 to 5.36 for Gd and from −3.85 to −0.76 for O.", "The remaining notes are on the crystal's structure and ground state.", "The magnetic order is undecided, since the lowest states are too close to rank with confidence.", "Without a U, the gap in r²SCAN of a compound with moments on an open d shell can be several times too narrow.", "The ground state leaves out spin–orbit coupling, which is strong on Ru, and can change or remove the moments, and with them the order and any gap."]}, "run_times": {"this_property": ["r²SCAN finite-difference Γ-point phonons with their ground state (72 atoms, 24 k-points, spin-polarised): 5.9 h on 16 vCPUs (Intel Xeon).", "r²SCAN single point with Berry-phase polarisation, 109 runs (72 atoms, 4×4×4 k-mesh, spin-polarised): 3.6 to 18 min each on 16 vCPUs, summing to 17 h.", "HSE06 single point (72 atoms, 12 k-points, spin-polarised): 5.0 min on 16 vCPUs (Intel Xeon).", "HSE06 DFPT permittivity and Born charges with their ground state (72 atoms, 12 k-points, further k-points of its own for the field's response, spin-polarised): 1.8 h on 32 vCPUs (Intel Xeon).", "Together these used 417 vCPU-hours."]}}